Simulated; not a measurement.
{"formula": "CdSe", "space_group": "P6_3mc", "property": "point defect", "of": {"defect": "Ti on Cd's site"}, "method": {"name": "HSE06 supercell at one k-point, with the atoms relaxed from where r²SCAN+rVV10 left them after a search in PBEsol, and corrected for its size, with r²SCAN+rVV10's changes of energy in a larger supercell of 96 atoms", "program": "VASP 6.6.1, with our DFT code for the band gap and the permittivities, and pydefect 0.10.1 for the correction", "known_error": "Twelve levels of V to Ni in five semiconductors, none an oxide or halide, lay 0.2 eV too near the valence band on average and up to 0.75; those tests had no larger supercell and no relaxation in the hybrid. This method failed a later check on 3d metals on a host atom's site, though it would have passed without the cases in Ge. It missed 10 of 29 measured levels, and we allowed at most a fifth. With each missed one put at a band edge, it was off by 22% of the gap on average, and a guess of mid-gap by 22%. That leaves out 16 more, which it hadn't settled or hadn't been run for. Of the 14 in hosts other than Ge it missed 1, and was off by 9%, against that guess's 22%."}, "notes": ["Charges from +2 to −2 were calculated, in a supercell of 48 atoms whose images lie 11.1 Å apart. There, at one mean-value k-point, away from Γ, VASP relaxed 22 defect structures with PBEsol, and then, with r²SCAN+rVV10, the best at each charge that the defect held. A relaxation stops, often at its first step in the second functional, once it is predicted to gain under 4 meV more in the first or 8 meV in the second, and that gain is counted. One that runs out of steps may have up to 50 meV left. The size correction (after Kumagai and Oba) uses a static permittivity of 9.4 to 9.9 by axis.", "Where Ti has a partly filled d or f shell, its levels are less sure, since its starting structures and spins come from semilocal functionals, and a hybrid too can misplace such a shell.", "Each charge's spin was chosen at a k-point that splits degenerate levels, and in PBEsol unless another came close there, so a higher one may be the true one. Only the nearest neighbours are listed, so longer bonds may be left out."], "caution": "Some of these results are doubtful; see the notes after them.", "structure": {"cell": {"a": 4.317, "c": 7.042}, "sites": [["Cd", "2b", "1/3", "2/3", 0], ["Se", "2b", "1/3", "2/3", 0.3757]], "relaxed_in": "r²SCAN+rVV10", "starting_structure": "a measured one from the Crystallography Open Database"}, "values": {"host_band_gap_eV": 1.58, "stable_charges": [2, 1, 0], "transition_levels": [{"charges": "+2/+1", "above_valence_band_eV": 0.4, "below_conduction_band_eV": 1.18}, {"charges": "+1/0", "above_valence_band_eV": 1.46, "below_conduction_band_eV": 0.12}], "capture_of_a_carrier": {"charge_before": 2, "captures": "electron", "zero_phonon_line_eV": 1.18, "relaxation_energy_eV": 0.4, "mean_phonon_energy_meV": 25, "huang_rhys_factor": 15.8, "classical_barrier_to_nonradiative_capture_eV": 0.38, "emission_peak_if_radiative_eV": 0.78, "emission_width_at_300_K_eV": 0.35}}, "measured": ["Measured on CdSe (P63mc): defect level above the valence band 1.69 eV (for Ti, donor (0/+), substitutional on cation site)."], "ground_state": {"method": "r²SCAN+rVV10", "program": "our DFT code", "energy_above_hull_meV_per_atom": 0, "magnetic_order": "none"}, "notes_on_the_results": {"notes": ["VASP then relaxed the perfect cell and three of the defect's structures in HSE06, on the same lattice but without dispersion forces. The perfect cell's atoms hardly moved. The valence-band top is the perfect cell's highest level, moved by r²SCAN's step from its k-point to the true top, and the gap of 1.6 eV is HSE06's by our DFT code.", "With r²SCAN+rVV10, VASP also relaxed the states that are stable or nearly so in a larger supercell, of 96 atoms whose images lie 14.1 Å apart, and corrected them likewise. That changed their energies by 0.00 eV at +2, +0.01 eV at +1 and 0.00 eV at 0. HSE06 wasn't run in that cell, and its energies at those charges are given the same changes.", "As the Fermi level rises through the gap, the defect's charge goes from +2 to +1, then 0. (+2/+1) lies 0.40 eV above the valence-band top and 1.18 eV below the conduction-band bottom. (+1/0) lies 1.46 eV above the valence-band top and 0.12 eV below the conduction-band bottom. No negative state was found to be stable in the gap.", "Counting from the valence-band top, the study from r²SCAN+rVV10's energies, in the same gap, has (+2/+1) at 0.76 eV; (+1/0) at 1.50 eV.", "At a charge of +2, it has 4 Se at 2.41 Å, where Cd had 4 Se at 2.64 Å. At a charge of +1, with one unpaired electron and 92% of the atoms' spin on one Ti, it has 4 Se at 2.51 Å, where Cd had 4 Se at 2.64 Å. At a charge of 0, with two unpaired electrons and 94% of the atoms' spin on one Ti, it has 4 Se at 2.60 Å, where Cd had 4 Se at 2.64 Å.", "The defect's own relaxation in HSE06 gained 0.01 eV at +2, 0.01 eV at +1 and 0.01 eV at 0.", "At a charge of +2 the defect can capture an electron from the conduction-band bottom, which frees 1.18 eV. The atoms then move, by 2.3 amu^½ Å in mass-weighted distance, and give 0.40 eV to phonons, so the emission peaks at 0.78 eV. Of that relaxation, 0.07 eV is the correction for the cell's size, mostly for the ions' polarisation beyond it. The motion and its forces are only those within the cell. By the forces that set off that motion, the phonons' mean energy is 25 meV, and so the Huang–Rhys factor is 16. That makes the band 0.24 eV wide at half its height in the cold, and 0.35 eV at 300 K. The two states' parabolas cross 0.38 eV up, which is the classical barrier to capture without light. Any error in HSE06's gap passes into these energies. Stiff modes rule the phonons' mean energy, so the Huang–Rhys factor is a lower bound. This isn't the light of a transition within Ti's own d or f shells, which wasn't calculated. In our one test, HSE06 put the emission of C in GaN 0.6 eV too low.", "The functionals r²SCAN+rVV10, HSE06 and DD-RSH-CAM agree that this defect can turn positive (a donor level), and that it is stable at a charge of +2, +1 and 0. A level counts here however deep it is, and needn't dope the crystal. Of the levels that can be compared, (+2/+1) differs most: r²SCAN+rVV10, HSE06 and DD-RSH-CAM put it 48%, 25% and 5% of the way up their gaps, and differ by 43% of the gap. These results aren't independent: each hybrid starts from r²SCAN+rVV10's structures and spins and tries no other charge, and r²SCAN+rVV10 takes HSE06's band edges.", "Across a series of dopants on Cd's site in this crystal, r²SCAN+rVV10, HSE06 and DD-RSH-CAM agree on the trend of the levels that all three give as values. Among 6 dopants, 11 pairs of those levels have the same charges and lie at least 5% of the gap apart in some functional, and all three put 11 of these pairs in the same order. That leaves out any level that one of them doesn't settle, on which they may agree less. On whether a dopant can turn positive, negative, both or neither anywhere in the gap, they agree for 6 of the 6 whose stable charges all three give.", "The remaining notes are on the crystal's structure and ground state.", "At its size, the gap in r²SCAN+rVV10 is typically 20 to 40% too narrow, by our tests, and can be under half the real one."]}, "run_times": {"this_property": ["Our DFT code, r²SCAN single point, 2 runs (4 atoms): 6 s (108 k-points) and 7 s (486 k-points) on 4 vCPUs (AMD EPYC).", "Our DFT code, r²SCAN single point with band energies, 3 runs (4 atoms): from 5 s (108 k-points, bands at 3 k-points) to 8 s (108 k-points, bands at 64 k-points) on 4 vCPUs (AMD EPYC), summing to 20 s.", "Our DFT code, HSE06 single point (4 atoms, 196 k-points): 13 s on 16 vCPUs (AMD EPYC).", "Our DFT code, r²SCAN DFPT Γ-point phonons, permittivity and Born charges with their ground state (4 atoms, 245 k-points, 700-point k-mesh for the density and further k-points of its own for the field's response): 83 s on 4 vCPUs (AMD EPYC).", "pydefect, finite-size charge corrections, 23 runs: 1 to 4 s each on 4 vCPUs, summing to 51 s.", "Its runs, timed or not, include those on the perfect crystal, and the semilocal search for the defect's structures."]}}